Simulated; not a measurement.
{"formula": "BaIn4", "space_group": "I4/mmm", "property": "surface energy and work function", "of": {"face": "(0 0 1)", "termination": "half a plane of Ba, with In at 1.42 Å beneath it as cut"}, "method": {"name": "r²SCAN on a slab", "program": "dft", "known_error": "In our r²SCAN tests, work functions were 0.2 eV too low on average and up to 0.7 (37 faces of 16 crystals), and five elements' mean surface energies within 21% of measurement; compounds' are untested."}, "notes": ["The surface stress is rough: in our test on one face of a metal, it went from 0.8 to 1.9 N/m with the mesh and the thickness.", "The cut leaves half of one plane on each side, and a face that ends in a whole plane can have very different values.", "The cut breaks 31.9 Ba–In (3.81 to 3.93 Å) and 4.0 In–In (2.84 Å) bonds per nm², for the two new faces together.", "The slab is bare and stoichiometric. A learned potential (PET-OMat) chose its cut and starting positions, from which r²SCAN relaxed it. A reconstruction may have been missed, and no other thickness was tried."], "caution": "The crystal's structure or ground state is in some doubt; see the notes after the results.", "structure": {"cell": {"a": 5.006, "c": 12.103}, "sites": [["Ba", "2a", 0, 0, 0], ["In", "4d", 0, 0.5, 0.25], ["In", "4e", 0, 0, 0.3828]], "relaxed_in": "r²SCAN", "starting_structure": "a calculated one from the Materials Project", "slab": {"atoms": 30, "thickness_A": 18.2, "surface_cell": {"a": 5.01, "b": 10.01, "gamma": 90.0}}}, "values": {"surface_energy_J_per_m2": 0.68, "work_function_eV": 2.96, "tensile_surface_stress_averaged_over_directions_N_per_m": 0.7, "outer_atoms_move_out_from_slab_middle_A": {"Ba": -0.48}}, "ground_state": {"method": "r²SCAN", "program": "dft", "energy_above_hull_meV_per_atom": 0, "magnetic_order": "none"}, "notes_on_the_results": {"notes": ["Another cut of this face gives 0.73 J/m², as the mean of its two sides.", "The remaining notes are on the crystal's structure and ground state.", "Learned potentials relaxed some other structures of this formula and put them higher, and DFT didn't calculate them, so one may still be lower."]}, "run_times": {"this_property": ["The learned potential PET-OMat, first guess at the structure, which DFT may not use (5 atoms): 9 s on 4 vCPUs (AMD EPYC).", "The learned potential PET-OMat, screening and relaxations of candidate slabs, 3 runs (at most 112 atoms): from 33 s (1 face) to 2.2 min (12 faces) on 16 vCPUs, summing to 3.3 min.", "r²SCAN relaxation in a fixed cell, 5 runs (cell with vacuum): from 24 s to 58 s (both of those: 15 atoms, 64 k-points, 5 steps) on 16 vCPUs (AMD EPYC), summing to 3.6 min.", "r²SCAN single point, 7 runs: from 20 s (15 atoms, 121 k-points, cell with vacuum) to 55 s (25 atoms, 64 k-points, cell with vacuum) on 16 vCPUs (AMD EPYC), summing to 4.3 min.", "r²SCAN single point, 3 runs (5 atoms): from 20 s (11×11×11 k-mesh) to 82 s (1,408 k-points) on 4 vCPUs (AMD EPYC), summing to 2.5 min.", "Together these used 3.2 vCPU-hours.", "These runs were for 5 cuts of its faces together."]}}